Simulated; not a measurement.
{"formula": "ZrSiS", "space_group": "P4/nmm", "property": "relaxed structure and ground state", "method": {"name": "revPBE+D3", "program": "dft", "in_general": "The crystal is relaxed with density functional theory in a plane-wave PAW code, using revPBE+D3, with spin. That is revPBE, a GGA functional, with the D3(BJ) correction for dispersion forces. DFT starts from a learned potential's guess (PET-MAD or PET-OMat) where that lies near the starting structure, and from the starting structure too where the guess goes far. A few collinear magnetic orders are tried wherever a moment survives, and the relaxation keeps the starting symmetry unless such an order lowers it. All this is at 0 K, for perfectly ordered crystals, without zero-point energy, spin–orbit coupling or a Hubbard U."}, "values": {"volume_Å3_per_atom": 16.25, "density_g_per_cm3": 5.16, "formation_energy_eV_per_atom": -1.441, "band_gap_eV": 0.0, "magnetic_order": "none"}, "structure": {"origin_choice": 2, "cell": {"a": 3.496, "c": 7.977}, "sites": [["Zr", "2c", 0.25, 0.25, 0.2705], ["Si", "2a", 0.75, 0.25, 0], ["S", "2c", 0.25, 0.25, 0.6205]], "relaxed_in": "revPBE+D3", "starting_structure": "a measured one from the Crystallography Open Database", "before_relaxation": {"space_group": "P4/nmm", "origin_choice": 2, "cell": {"a": 3.55, "c": 8.07}, "sites": [["Zr", "2c", 0.25, 0.25, 0.271], ["Si", "2a", 0.75, 0.25, 0], ["S", "2c", 0.25, 0.25, 0.622]]}}, "measured": ["Measured at an unlisted temperature: a = 3.550 Å and c = 8.070 Å (Onken et al., Zeitschrift für anorganische und allgemeine Chemie 333, 267, 1964; COD 1538429). The relaxed volume is 4.1% smaller. In the measured cell, the relaxed fractional coordinates put every atom within 0.02 Å of its measured place."], "notes_on_the_results": {"notes": ["Relaxed ZrSiS: space group P4/nmm, 6 atoms in the primitive cell, 16.25 Å³ per atom, 5.16 g/cm³", "Neighbours: Zr has 5 S (4 at 2.62 and 1 at 2.79 Å), 4 Si at 2.78 Å and 4 Zr at 3.50 Å. Si has 4 Si at 2.47 Å and 4 Zr at 2.78 Å. S has 5 Zr (4 at 2.62 and 1 at 2.79 Å) [SZr₅ square pyramid].", "Formation energy: −1.441 eV per atom, from hcp Zr (space group P6_3/mmc), Si (space group Fd-3m) and orthorhombic S₈ (space group Fddd).", "Magnetism: no moments. No lower state came from starting with parallel spins.", "Band gap (revPBE+D3): none, as the valence and conduction bands overlap, by at least 0.47 eV. The density of states at the Fermi level, averaged over about 0.1 eV, is 0.13 per eV per atom."]}, "run_times": {"this_calculation": ["revPBE+D3 single point, 5 runs (6 atoms): from 3 s (294 k-points, light settings) to 12 s (294 k-points, spin-polarised, light settings) on 4 vCPUs (Intel Xeon), summing to 34 s.", "revPBE+D3 relaxation, 2 runs (6 atoms): 26 s (384 k-points, 6 steps) and 31 s (968 k-points, 5 steps) on 4 vCPUs (Intel Xeon).", "revPBE+D3 single point with band energies, 3 runs (6 atoms, 432 k-points): from 3 s (bands at 20 k-points) to 8 s (bands at 214 k-points) on 4 vCPUs (Intel Xeon), summing to 15 s.", "revPBE+D3 single point with band energies (6 atoms, 432 k-points, bands at 680 k-points): 6 s on 16 vCPUs (Intel Xeon).", "s-dftd3, D3 dispersion energies at several volumes (6 atoms): 1 s on 4 vCPUs (AMD EPYC).", "Together these used 8.7 vCPU-minutes."]}}